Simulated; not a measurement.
{"material": "amorphous Si₉₀N₁₀ at 2.432 g/cm³", "nominal_atomic_percent": {"N": 10.0, "Si": 90.0}, "how_its_cells_were_made": "Learned potentials (NEPs) cooled 6 melts of about 100 atoms (starting temperature 2500 to 2800 K) at 4.7 to 20 K/ps, at the stated density. Of several coolings of each, the amorphous one of lowest energy was annealed by the learned potential PET-MAD. The amorphous ones were 4 from NEP89 and 2 from the NEP fitted to PBEsol. VASP, in r²SCAN+rVV10 without spin, then relaxed each glass's atoms at 0 K. Springs hindered gas molecules from forming while it was hot. The density is an input. So fast a quench leaves far more dangling bonds than a real film has, and the composition may really crystallise or unmix.", "cell": "Number 4 of 6. One cell's values scatter about the glass's.", "atoms_in_the_cell": {"N": 10, "Si": 90}, "structure": {"method": "A learned potential's quench, last relaxed in r²SCAN+rVV10 by our DFT code.", "cubic_cell_side_angstrom": 12.213, "positions_angstrom": {"N": [[8.18, 10.83, 0.81], [9.16, 8.43, 5.2], [7.74, 8.89, 2.89], [12.13, 7.43, 0.9], [6.62, 8.55, 0.38], [11.75, 10.17, 0.6], [10.59, 9.17, 2.88], [9.39, 8.16, 0.79], [9.36, 6.57, 3.08], [0.55, 9.82, 7.33]], "Si": [[0.78, 2.65, 2.67], [4.81, 7.44, 7.53], [6.51, 6.61, 6.18], [12.2, 6.95, 8.76], [2.72, 7.85, 10.9], [7.92, 12.18, 1.94], [4.99, 8.13, 9.75], [9.02, 12.02, 9.69], [4.93, 3.9, 8.32], [10.2, 1.11, 6.75], [10.93, 8.71, 9.82], [7.57, 11.14, 11.36], [7.43, 4.6, 11.03], [4.06, 0.37, 2.98], [2.01, 6.08, 9.52], [0.88, 1.49, 4.77], [5.64, 0.7, 9.28], [0.3, 8.11, 4.79], [11.08, 0.19, 4.76], [6.2, 11.75, 3.53], [4.69, 6.4, 11.21], [6.34, 0.48, 5.69], [3.43, 8.75, 6.25], [11.06, 9.55, 7.65], [3.32, 3.03, 11.67], [2.69, 3.62, 1.61], [2.92, 0.3, 5.02], [5.9, 5.3, 4.35], [4.16, 8.66, 3.99], [0.21, 11.36, 1.72], [10.82, 5.06, 9.18], [6.8, 9.0, 10.91], [1.68, 7.65, 0.95], [8.58, 8.27, 9.61], [3.49, 11.01, 6.79], [10.56, 7.84, 6.07], [1.21, 8.26, 6.88], [1.54, 11.0, 8.14], [4.68, 6.71, 2.89], [2.28, 4.9, 5.73], [9.3, 6.45, 1.32], [6.45, 9.5, 3.94], [5.83, 7.09, 0.9], [11.44, 1.33, 1.54], [10.08, 5.49, 6.17], [10.71, 2.22, 11.72], [7.19, 3.3, 7.59], [2.44, 9.34, 2.49], [5.78, 11.31, 7.57], [8.0, 9.16, 1.22], [8.37, 2.51, 11.35], [8.07, 1.99, 5.88], [10.99, 8.74, 1.23], [3.89, 1.86, 8.29], [1.62, 3.94, 10.37], [6.63, 3.43, 2.28], [2.03, 10.11, 10.3], [11.72, 4.29, 11.22], [5.6, 0.15, 11.5], [11.99, 10.42, 11.1], [9.42, 11.21, 7.56], [3.44, 11.47, 11.56], [0.91, 3.17, 6.49], [11.19, 0.33, 10.41], [1.63, 2.37, 8.58], [2.63, 5.9, 2.16], [7.3, 5.32, 0.97], [2.01, 1.09, 11.56], [8.07, 5.4, 7.32], [4.4, 1.77, 6.03], [0.04, 0.64, 8.36], [11.75, 10.18, 3.74], [7.6, 9.76, 7.79], [8.44, 3.04, 3.77], [7.54, 8.63, 5.81], [2.62, 11.46, 1.51], [10.95, 3.62, 7.26], [9.7, 1.09, 3.03], [8.62, 5.93, 9.47], [1.18, 6.08, 3.99], [11.49, 5.76, 0.87], [9.75, 5.08, 3.92], [11.85, 4.67, 2.95], [4.42, 2.75, 2.87], [3.42, 5.62, 7.68], [4.21, 3.81, 4.94], [6.86, 1.63, 0.68], [7.75, 1.74, 9.25], [9.24, 8.24, 3.53], [5.12, 4.2, 10.62]]}}, "density": {"method": "It's an input.", "g_per_cm3": 2.43}, "pressure": {"method": "The static pressure at that density, in r²SCAN+rVV10 by our DFT code.", "known_error": "It was within 1.5 GPa of VASP's in 19 films. It depends on the quench, and isn't a prediction of a deposited film's stress.", "gpa": 0.8}, "thermal_conductivity": {"method": "Calculated by the harmonic theory of Allen and Feldman, in r²SCAN+rVV10 without spin, by our plane-wave PAW DFT code. That relaxed the cell's atoms again at its volume, to 0.003 eV/Å, and found its force constants by perturbation theory, at 500 eV and the k-point (¼, ¼, ¼). They were interpolated to 4×4×4 wavevectors. The long-ranged forces of the Born charges are left out in this cell, where the filled and empty levels at that k-point, which may be a defect's, lie within 0.5 eV, and the levels there are smeared by 0.05 eV. A mode's diffusivity sums its couplings to the others by the heat flux, and we gave that sum's delta function a Gaussian's standard deviation of 1.2 meV, which is four spacings of the lower half of the modes. The modes have Bose–Einstein statistics, and the structure is frozen at every temperature. Anharmonicity, the long free paths of sound waves, any electrons' heat and a film's interfaces are left out.", "known_error": "It failed its check, and can read far too low. For 17 films of silicon nitride, silicon and carbon at room temperature, it gave a median 0.7 of the measured value, and 0.4 to 1.0 for eight in ten. It told them apart no better than one constant does. Hydrogenated silicon came out at a third of the measured value, and a bulk diamond-like carbon at under a tenth. Three carbon films read 0.8 to 1.5 at room temperature, and 0.4 to 0.9 at 100 K.", "cautions": ["Some of these results are doubtful; see the notes after them."], "at_300_k_w_per_m_k": 0.737, "along_x_y_and_z_at_300_k_w_per_m_k": [0.741, 0.748, 0.723], "by_temperature_w_per_m_k": {"100 K": 0.431, "150 K": 0.574, "200 K": 0.657, "250 K": 0.706, "300 K": 0.737, "400 K": 0.772, "500 K": 0.789, "600 K": 0.799}, "notes_on_the_results": {"cautions": ["In this cell, halving or doubling the Gaussian changes the value at 100 K by 13%."]}}, "run_times": ["r²SCAN+rVV10 relaxation, perturbation theory and Allen–Feldman sums in our DFT code (100 atoms): 714 s on 16 vCPUs (AMD EPYC)."]}